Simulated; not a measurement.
{"formula": "LaN", "space_group": "Pmmn", "property": "orbital make-up of the electronic states", "method": {"name": "r²SCAN, with Löwdin's projections of the states", "program": "our DFT code", "known_error": "In our tests on 61 crystals, our DFT code and VASP agreed within 0.05 eV on a centre and 1 point on a share nine times in ten, but another choice of orbitals often changes a share by 10 to 60% of itself, and typically moves a centre by 0.1 eV, or by 0.3 for an early metal's d and 0.7 for a metal's p."}, "notes": ["Our DFT code projects the states on free atoms' orbitals, made orthogonal by Löwdin's method, and our own script averages over energy, so counts and shares are approximate.", "A shell's centre is the mean energy of the middle 80% of its filled states, over all its element's atoms, and its marks are the means around their 10% and 90% points. Its count includes its share of the bonds, so a formally empty shell has one too.", "What a shell has below the lowest energy that is counted, as in the 2s bands of N, O and F, is left out, so its count can be short.", "Energies are from the valence-band top, and states are counted down to −12 eV. A shell may have gaps between its marks, so its centre is a mean and needn't be a level. Weight in a distant band can pull a mark far out, and the centre too.", "The shares of the highest filled and the lowest empty state are means over any states that are degenerate with them. Those within 0.3 eV can differ, since a flatter band nearby can outweigh that state.", "The rest of the states lies in shells that aren't named, such as most elements' outer s, or in no orbital, as between the atoms. Most metals' empty p shells aren't projected on, so their neighbours' counts and shares take in part of that weight.", "The d shell of La is wide enough to take in part of the neighbours' states, so its weight in the filled states can be too high.", "The f shell of La is empty in the free atom, so its count is mixed in from other states, and its weight in the filled states depends much on the projection.", "r²SCAN puts the empty f levels of La too low, so their share of the lowest empty states can be too high.", "The remaining notes are on the crystal's structure and ground state.", "A real form can lie above another if it is made at high pressure or temperature. DFT can also misrank two forms, as r²SCAN puts rutile above anatase, and hcp Co above bcc."], "caution": "The crystal's structure or ground state is in some doubt; see the notes after the results.", "values": {"filled_shells": {"La 5d": {"electrons_per_atom": 1.5, "centre_eV": -1.65, "lower_mark_eV": -6.9, "upper_mark_eV": -0.7}, "La 4f": {"electrons_per_atom": 0.2, "centre_eV": -1.21, "lower_mark_eV": -5.2, "upper_mark_eV": -0.5}, "N 2p": {"electrons_per_atom": 4.0, "centre_eV": -1.32, "lower_mark_eV": -2.2, "upper_mark_eV": -0.5}}, "shares_within_0.3_eV_of_the_valence_band_top_percent": {"N 2p": 81, "La 5d": 7, "La 4f": 2, "the rest": 10}, "shares_within_0.3_eV_of_the_conduction_band_bottom_percent": {"La 5d": 85, "N 2p": 10, "La 4f": 3, "the rest": 1}, "shares_of_the_highest_filled_state_percent": {"N 2p": 88, "the rest": 12}, "shares_of_the_lowest_empty_state_percent": {"La 5d": 93, "N 2p": 5, "La 4f": 1, "the rest": 1}}, "structure": {"origin_choice": 2, "cell": {"a": 3.761, "b": 5.29, "c": 3.759}, "sites": [["La", "2a", 0.25, 0.25, 0.2437], ["N", "2b", 0.25, 0.75, 0.2181]], "relaxed_in": "r²SCAN", "starting_structure": "a calculated one from the Alexandria database"}, "ground_state": {"method": "r²SCAN", "program": "our DFT code", "energy_above_hull_meV_per_atom": 11, "magnetic_order": "none"}, "notes_on_the_results": {"notes": ["The remaining notes are on the crystal's structure and ground state.", "The crystal lies 11 meV per atom above another structure of this formula, one from our own calculations in space group I4mm.", "In r²SCAN, a gap as narrow as this crystal's is often half the real one, or less."]}, "run_times": {"this_property": ["Our DFT code, r²SCAN single point with density of states (4 atoms, 384 k-points, 2,475-point k-mesh for the density of states): 19 s on 4 vCPUs (AMD EPYC)."]}}